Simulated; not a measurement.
{"material": "amorphous SiO₂/largely crystalline HfO₂ with an oxide layer of 50% Be and 50% Tm", "family": "dipole layers between amorphous silica and largely crystalline hafnia", "design": {"dopant": "Be", "codopant": "Tm", "share": 50}, "added_cations_1e14_per_cm2": {"Be": 3.63, "Tm": 3.63}, "method": "Learned potentials made this structure. NEP89 quenched the two films, and PET-MAD relaxed them, and then, with every mass set to 25 u, melted the middle of the stack at 5000 K, held it at 3200 K for 4.5 ps, cooled it to 1400 K in 9 ps and then to 100 K, and relaxed it. r²SCAN in our DFT code at 500 eV (PAW, Γ point, dipole correction) then relaxed it for up to 12 steps, towards 0.12 eV/Å. Atoms tagged 0 stayed where the potentials put them, and those tagged 2 moved as one body. The undoped stacks' and crystalline oxides' values were calculated beforehand in our DFT code, with the same PAW files. A threshold shift is the vacuum step of a blank, which is the same stack with a layer of HfO₂, less this stack's. The learned potential is poor for open 4f shells, so it melted Lu in place of Tm, and only the DFT relaxation tells the two apart. There Tm is trivalent, with its 4f electrons held in the core, so their levels are left out of the gap.", "check_against_measurements": "This method missed its check: for six elements, differences between mean shifts were 0.32 V off, where 0.25 was allowed and predicting no change gives 0.44. That supports a large change's direction, and not its size. The other quantities are unchecked. No measured shift was compared for Be. No measured shift was compared for Tm.", "limits": "There is no silicon channel, gate metal or fixed charge, and the layer was put at the interface by hand. The potentials have no explicit long-range electrostatics. PET-MAD's energies favour large dipoles more than r²SCAN's do, so it probably exaggerates differences between layers. The slab's free faces can set its gap. The melt's height is fixed by an assumed volume for each oxide, which the added thickness mostly repeats.", "note": "This is one small glass. Its step scatters from glass to glass by 0.6 to 1.2 V, depending on the layer, so only the mean of many is a prediction. A state's shares are as our DFT code divides it among the atoms, and another division would give other shares.", "caution": "Some of these results are doubtful; see the notes after them.", "zero_of_the_shifts": "The blank only adds HfO₂ to HfO₂, which should shift nothing, yet its vacuum step lies 0.26 ± 0.05 V from that of the stack with no layer, for an unknown cause. So the zero of these shifts is unsure by about that much, and those from the blank were mostly more negative than the measured ones. This layer's mean shift is negative from the blank and positive from the stack with no layer, so the calculation doesn't show which way it moves a threshold.", "threshold_shift_of_all_cells_V": {"mean": -0.06, "standard_error": 0.083, "cells": 127, "mean_from_the_stack_with_no_layer": 0.203}, "r2SCAN": {"vacuum_step_hafnia_less_silica_eV": -0.983, "slab_gap_eV": 4.548, "highest_filled_state_shares": {"O": 0.95, "Si": 0.0, "Hf": 0.05, "Be": 0.0, "Tm": 0.0}, "lowest_empty_state_shares": {"O": 0.39, "Si": 0.0, "Hf": 0.6, "Be": 0.0, "Tm": 0.0}, "threshold_shift_V": -0.94, "largest_force_left_eV_per_angstrom": 0.12, "dopants": {"Be": {"effective_coordination_number": 3.39, "oxygen_bond_angstrom": 1.583, "share_of_its_oxygens_on_Si": 0.54, "share_of_its_oxygens_on_Hf": 0.54}, "Tm": {"effective_coordination_number": 5.09, "oxygen_bond_angstrom": 2.217, "share_of_its_oxygens_on_Si": 0.69, "share_of_its_oxygens_on_Hf": 0.38}}, "Si_O_Si_bridges": 41, "oxygens_on_one_Si": 14, "O_O_bonds": 0}, "structure_from_the_learned_potentials": {"cell_angstrom": [10.5, 10.5, 28.0], "elements": "O O O O O Si O Si O O O O Si O Si O Si O Si O O O O Si O Si Si Si O Si O O O Si O Si Si O Si Si O O Si O O Si O Si O O O O O O O Si Si O O O O Si O O O O O O Si O O Si O O O O Hf O Hf Hf Hf Hf O O O O O O O Hf O O O O O O Hf O Hf Hf O O O O O O Hf O O O O Hf O Hf O O O Hf O Hf O O O O Hf O O O O O Hf Hf Hf O O Hf Hf O O Hf O Hf Hf Hf O Be O Tm Be O Tm O Be O O Tm O Be O O O Tm", "tags": "111010001010100110011111111010010001111111010010001100111010000001000010112111222221212221211121221211112122112121212222221122122212111112112112111111111111111111", "positions_angstrom": [[3.856, 1.891, 10.036], [2.576, 7.648, 9.644], [5.56, 6.356, 10.64], [7.817, 4.798, 7.856], [0.379, 5.957, 17.263], [1.522, 1.25, 6.106], [5.402, 3.393, 7.599], [4.64, 0.647, 6.237], [6.352, 0.172, 12.962], [2.52, 8.545, 5.286], [3.96, 4.638, 9.672], [1.077, 5.396, 6.586], [4.447, 0.578, 9.361], [9.558, 6.74, 7.817], [8.636, 4.002, 6.7], [9.63, 1.22, 9.537], [8.48, 5.575, 13.636], [3.071, 0.876, 5.992], [10.462, 2.067, 8.459], [3.246, 2.503, 12.846], [0.942, 5.888, 10.35], [7.862, 6.865, 9.768], [5.43, 2.688, 14.036], [0.332, 4.394, 10.336], [0.779, 3.661, 11.71], [1.888, 7.042, 10.95], [4.247, 3.599, 13.459], [1.106, 8.886, 6.003], [9.989, 5.391, 13.209], [4.436, 5.568, 5.604], [0.708, 10.421, 5.543], [0.871, 3.109, 9.415], [4.964, 9.688, 5.603], [10.241, 6.297, 6.398], [1.336, 2.779, 5.5], [6.65, 9.978, 11.501], [1.96, 3.134, 15.209], [8.19, 10.215, 11.028], [4.326, 5.446, 11.043], [1.279, 9.674, 12.614], [2.627, 1.642, 15.385], [9.351, 4.738, 9.795], [2.011, 4.146, 6.132], [3.089, 6.263, 11.707], [1.316, 8.785, 7.629], [4.153, 4.334, 8.084], [8.771, 2.016, 12.082], [5.995, 3.208, 6.075], [0.04, 7.7, 5.62], [4.352, 5.691, 7.225], [1.225, 8.222, 11.826], [7.614, 6.047, 12.337], [7.597, 3.036, 5.969], [9.241, 5.176, 5.731], [3.068, 10.147, 9.276], [9.321, 0.855, 11.137], [6.981, 6.911, 11.138], [9.753, 3.099, 7.441], [6.655, 8.374, 11.732], [5.626, 4.54, 5.21], [3.855, 8.33, 7.524], [4.02, 8.399, 5.895], [4.667, 7.1, 5.158], [5.421, 1.825, 5.471], [1.115, 1.322, 7.65], [5.592, 10.396, 10.326], [2.792, 3.655, 7.485], [5.012, 0.698, 7.821], [2.661, 8.774, 8.547], [3.067, 4.83, 5.09], [4.8, 4.571, 12.323], [8.626, 5.834, 8.786], [2.178, 0.308, 19.245], [7.412, 2.709, 17.171], [2.261, 2.011, 22.908], [0.308, 0.272, 11.694], [4.02, 9.39, 18.822], [4.002, 7.985, 17.224], [7.511, 8.409, 22.481], [2.259, 5.823, 21.386], [0.51, 8.41, 22.484], [0.511, 3.158, 22.483], [7.511, 6.936, 21.093], [9.255, 0.274, 19.183], [0.51, 9.66, 20.899], [2.697, 10.466, 12.466], [0.511, 1.687, 21.094], [5.762, 7.264, 22.907], [0.511, 4.41, 20.901], [5.624, 6.731, 17.454], [9.258, 9.703, 22.855], [7.497, 0.109, 17.366], [2.198, 5.626, 19.247], [9.271, 5.394, 19.324], [9.26, 2.011, 22.907], [9.522, 3.04, 18.445], [4.011, 8.409, 22.485], [7.51, 1.686, 21.093], [5.735, 1.507, 17.504], [5.76, 5.822, 21.385], [0.768, 3.261, 14.211], [2.31, 3.034, 19.026], [5.765, 5.536, 19.106], [2.201, 8.302, 19.097], [2.26, 7.262, 22.91], [7.742, 5.495, 17.193], [5.759, 0.573, 21.383], [9.26, 7.262, 22.909], [3.935, 0.381, 17.472], [9.342, 8.761, 15.674], [4.008, 4.408, 20.902], [0.513, 9.587, 18.702], [7.51, 9.66, 20.898], [2.213, 6.964, 17.631], [4.008, 9.659, 20.9], [5.709, 0.546, 15.587], [2.258, 9.704, 22.858], [2.26, 0.574, 21.384], [0.511, 6.937, 21.094], [9.26, 0.574, 21.382], [5.76, 2.013, 22.908], [5.76, 4.454, 22.86], [9.276, 8.259, 18.554], [5.778, 0.261, 19.223], [7.51, 3.158, 22.484], [4.011, 1.686, 21.095], [8.194, 6.506, 14.955], [4.01, 6.935, 21.097], [7.508, 4.41, 20.9], [2.257, 4.453, 22.861], [7.624, 4.133, 18.724], [9.261, 5.823, 21.385], [7.464, 9.256, 18.849], [7.127, 8.072, 16.939], [5.733, 8.212, 19.072], [2.332, 1.626, 17.554], [4.059, 4.104, 18.839], [9.26, 4.452, 22.857], [5.788, 3.007, 19.074], [9.071, 1.42, 17.274], [5.761, 9.704, 22.857], [0.516, 4.414, 18.698], [9.137, 7.114, 16.835], [4.01, 3.158, 22.485], [4.289, 3.01, 17.041], [0.309, 4.135, 13.099], [3.339, 4.165, 14.792], [4.227, 0.81, 14.031], [4.356, 4.494, 16.12], [5.668, 5.356, 15.832], [2.142, 1.822, 11.222], [7.801, 4.239, 14.356], [7.218, 5.204, 15.613], [8.651, 1.065, 15.27], [1.028, 8.511, 16.839], [7.433, 9.758, 15.368], [3.717, 5.467, 17.27], [0.345, 9.052, 15.478], [0.896, 9.465, 14.133], [0.514, 0.664, 17.283], [1.44, 3.423, 16.732], [7.572, 2.185, 13.818]]}, "structure_after_r2SCAN": {"cell_angstrom": [10.5, 10.5, 28.0], "elements": "O O O O O Si O Si O O O O Si O Si O Si O Si O O O O Si O Si Si Si O Si O O O Si O Si Si O Si Si O O Si O O Si O Si O O O O O O O Si Si O O O O Si O O O O O O Si O O Si O O O O Hf O Hf Hf Hf Hf O O O O O O O Hf O O O O O O Hf O Hf Hf O O O O O O Hf O O O O Hf O Hf O O O Hf O Hf O O O O Hf O O O O O Hf Hf Hf O O Hf Hf O O Hf O Hf Hf Hf O Be O Tm Be O Tm O Be O O Tm O Be O O O Tm", "tags": "111010001010100110011111111010010001111111010010001100111010000001000010112111222221212221211121221211112122112121212222221122122212111112112112111111111111111111", "positions_angstrom": [[3.945, 1.842, 10.054], [2.625, 7.664, 9.659], [5.465, 6.344, 10.567], [7.817, 4.798, 7.856], [0.312, 5.629, 16.975], [1.522, 1.25, 6.106], [5.402, 3.393, 7.599], [4.64, 0.647, 6.237], [6.316, 0.089, 12.774], [2.52, 8.545, 5.286], [3.896, 4.596, 9.66], [1.077, 5.396, 6.586], [4.458, 0.527, 9.338], [9.558, 6.74, 7.817], [8.636, 4.002, 6.7], [9.634, 1.197, 9.506], [8.379, 5.361, 13.436], [3.071, 0.876, 5.992], [10.462, 2.067, 8.459], [3.164, 2.36, 12.675], [1.008, 5.828, 10.21], [7.802, 6.865, 9.702], [5.314, 2.515, 13.903], [0.342, 4.37, 10.29], [0.799, 3.598, 11.63], [1.874, 6.991, 10.893], [4.154, 3.44, 13.316], [1.106, 8.886, 6.003], [9.905, 5.252, 13.045], [4.436, 5.568, 5.604], [0.708, 10.421, 5.543], [0.884, 3.106, 9.355], [4.964, 9.688, 5.603], [10.241, 6.297, 6.398], [1.336, 2.779, 5.5], [6.647, 9.848, 11.369], [1.856, 2.908, 15.02], [8.173, 10.094, 10.866], [4.268, 5.404, 11.021], [1.213, 9.569, 12.505], [2.519, 1.412, 15.136], [9.35, 4.748, 9.804], [2.011, 4.146, 6.132], [3.049, 6.232, 11.705], [1.316, 8.785, 7.629], [4.153, 4.334, 8.084], [8.698, 1.893, 12.007], [5.995, 3.208, 6.075], [0.04, 7.7, 5.62], [4.352, 5.691, 7.225], [1.099, 8.115, 11.736], [7.506, 5.814, 12.144], [7.597, 3.036, 5.969], [9.241, 5.176, 5.731], [3.021, 10.183, 9.241], [9.274, 0.754, 11.068], [6.913, 6.822, 11.056], [9.753, 3.099, 7.441], [6.677, 8.264, 11.737], [5.626, 4.54, 5.21], [3.855, 8.33, 7.524], [4.02, 8.399, 5.895], [4.667, 7.1, 5.158], [5.421, 1.825, 5.471], [1.115, 1.322, 7.65], [5.572, 10.198, 10.202], [2.792, 3.655, 7.485], [5.012, 0.698, 7.821], [2.661, 8.774, 8.547], [3.067, 4.83, 5.09], [4.734, 4.485, 12.262], [8.626, 5.834, 8.786], [2.123, -0.077, 18.941], [7.351, 2.373, 16.84], [2.189, 1.622, 22.611], [0.249, 0.163, 11.608], [3.936, 9.051, 18.522], [3.917, 7.67, 16.93], [7.438, 8.02, 22.184], [2.187, 5.433, 21.089], [0.438, 8.021, 22.187], [0.439, 2.769, 22.186], [7.439, 6.546, 20.796], [9.183, -0.091, 18.893], [0.438, 9.271, 20.602], [2.648, 10.31, 12.297], [0.439, 1.298, 20.797], [5.689, 6.875, 22.61], [0.439, 4.021, 20.604], [5.538, 6.41, 17.205], [9.186, 9.314, 22.558], [7.414, -0.229, 17.093], [2.113, 5.246, 18.955], [9.195, 5.046, 19.015], [9.187, 1.622, 22.61], [9.439, 2.688, 18.167], [3.939, 8.019, 22.188], [7.437, 1.297, 20.796], [5.678, 1.176, 17.225], [5.688, 5.433, 21.088], [0.62, 3.083, 14.089], [2.28, 2.636, 18.78], [5.711, 5.168, 18.818], [2.136, 7.923, 18.851], [2.188, 6.873, 22.613], [7.67, 5.167, 16.904], [5.687, 0.184, 21.086], [9.188, 6.873, 22.612], [3.867, 0.059, 17.158], [9.302, 8.437, 15.453], [3.936, 4.019, 20.605], [0.441, 9.219, 18.431], [7.438, 9.27, 20.601], [2.145, 6.622, 17.37], [3.936, 9.269, 20.603], [5.706, 0.3, 15.293], [2.186, 9.314, 22.561], [2.187, 0.184, 21.087], [0.438, 6.548, 20.797], [9.188, 0.185, 21.085], [5.688, 1.624, 22.611], [5.687, 4.065, 22.563], [9.199, 7.905, 18.288], [5.694, -0.112, 18.926], [7.438, 2.769, 22.187], [3.938, 1.297, 20.798], [8.023, 6.31, 14.713], [3.938, 6.546, 20.8], [7.436, 4.02, 20.603], [2.185, 4.064, 22.564], [7.557, 3.785, 18.419], [9.188, 5.434, 21.088], [7.37, 8.9, 18.558], [7.046, 7.754, 16.696], [5.636, 7.846, 18.805], [2.251, 1.272, 17.294], [3.995, 3.741, 18.56], [9.188, 4.063, 22.56], [5.737, 2.635, 18.791], [9.003, 1.059, 17.011], [5.688, 9.315, 22.56], [0.438, 4.058, 18.41], [9.076, 6.771, 16.59], [3.938, 2.769, 22.188], [4.245, 2.71, 16.751], [0.225, 3.993, 12.991], [3.199, 3.968, 14.622], [4.152, 0.622, 13.83], [4.293, 4.202, 15.898], [5.573, 5.073, 15.545], [2.101, 1.694, 11.047], [7.747, 4.009, 14.141], [7.116, 4.951, 15.356], [8.619, 0.687, 15.027], [0.984, 8.197, 16.607], [7.386, 9.386, 15.093], [3.667, 5.156, 17.042], [0.285, 8.817, 15.308], [0.867, 9.366, 14.028], [0.446, 0.309, 17.005], [1.358, 3.127, 16.558], [7.439, 1.915, 13.746]]}, "notes_on_the_results": {"known_limit": "Where our DFT code holds a lanthanide's 4f shell in the core, it uses pslibrary's PAW files with an added f projector. That projector was set by agreement with VASP, so a repeat in VASP isn't wholly independent. "}, "run_times": ["melt and quench of 2 cells with the learned potential PET-MAD, 64 runs (162 atoms): 2,083 to 5,245 s each on 4 vCPUs (AMD EPYC, Intel Xeon).", "r²SCAN relaxation in our DFT code, 128 runs (162 atoms): 116 to 1,040 s each on 16 vCPUs (AMD EPYC, Intel Xeon).", "HSE06 single point in our DFT code, 4 runs (162 atoms): 441 to 1,067 s each on 16 vCPUs (AMD EPYC, Intel Xeon)."]}